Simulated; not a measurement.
{"formula": "Zn4B6O13", "space_group": "I-43m", "property": "large polarons", "method": {"name": "r²SCAN, by Fröhlich's model and Feynman's solution of it, from the band masses, the Born charges and the vibrations at Γ", "program": "dft", "known_error": "In our tests on six simple semiconductors and halides, the electrons' coupling lay within 20% of the value that follows from measurements in five (listed by Devreese, arXiv:cond-mat/0004497) and was half of it in CuCl (whose measured phonon we took from memory), and holes, edges of d or f bands and compounds of Pb, Bi or Po weren't tested."}, "notes": ["Masses are in electron masses, at the polar phonons' energy from each band edge, and α is the Fröhlich coupling. The model leaves out short-range forces, which can trap a carrier whatever its α.", "The remaining notes are on the crystal's structure and ground state.", "The gap in r²SCAN is typically 20 to 30% too narrow, by our tests."], "structure": {"cell": {"a": 7.463}, "sites": [["Zn", "8c", 0.1527, 0.1527, 0.1527], ["B", "12d", 0.25, 0.5, 0], ["O", "2a", 0, 0, 0], ["O", "24g", 0.14, 0.14, 0.4151]], "relaxed_in": "r²SCAN", "starting_structure": "a measured one from the Crystallography Open Database"}, "values": {"electron_frohlich_coupling": 1.98, "electron_polaron_binding_meV": 175, "electron_polaron_mass_m_e": 0.99, "hole_frohlich_coupling": 5.31, "hole_polaron_binding_meV": 496, "hole_polaron_mass_m_e": null, "mean_longitudinal_polar_phonon_meV": 86}, "ground_state": {"method": "r²SCAN", "program": "dft", "energy_above_hull_meV_per_atom": 0, "magnetic_order": "none"}, "notes_on_the_results": {"notes": ["ε∞ is 3.11 and ε₀ is 7.33, and 1/ε∞ − 1/ε₀, as a mean over directions, is 0.185. The longitudinal polar modes that screen most lie between 28 and 146 meV. One mean stands for them only roughly.", "Electrons, at Γ: the conductivity mass is 0.68, and α uses ⟨√m⟩² = 0.65. Summed over the polar modes, α is 1.98, and with a mean phonon of 86 meV the length √(ħ/2mω) is 8.3 Å. The polaron is bound by 175 meV, and its mass is 0.99.", "Holes, at N: the conductivity mass is 5.9, and α uses ⟨√m⟩² = 4.6. Summed over the polar modes, α is 5.31, and with a mean phonon of 86 meV the length √(ħ/2mω) is 3.1 Å. The polaron is bound by 496 meV, and its mass is 36. With the band's anisotropy, the coupling adds to the polaron's mass, to first order, as α = 6.32 would in a round band. By direction and band, the masses run from about 2.4 to 17 or more, so one mass stands for them only roughly. The polaron's mass counts as no value, since at so strong a coupling it rises steeply with any error in α, and the carrier may trap itself.", "Each band within 0.12 eV of an edge is calculated out to 0.4 Å⁻¹ from it, and interpolated smoothly between the calculated directions. The conductivity mass is from the carriers' mean squared speed in those bands, by Boltzmann's weights. Their kT is set to two fifths of the phonons' energy, so that a parabolic band's current would be carried at that energy.", "For the coupling and the range of masses, a band is taken as a parabola in each direction, which understates α and the polaron's mass where it flattens further out. Where it doesn't reach the phonons' energy, the parabola is fitted where it comes nearest to that, and is rough. In the coupling, a split-off band counts by its Boltzmann factor at 300 K, or is left out if it's over 0.04 eV away and flat in some direction. A polaron's mass is the conductivity mass times the factor that Feynman's whole solution gives for the ellipsoid that best fits its band."]}, "run_times": {"this_property": ["r²SCAN DFPT Γ-point phonons, permittivity and Born charges with their ground state (23 atoms, 4×4×4 k-mesh): 1.8 min on 16 vCPUs (AMD EPYC).", "r²SCAN single point with band energies, 2 runs (23 atoms, 4×4×4 k-mesh, bands at 49 k-points): 8 s each on 16 vCPUs (AMD EPYC).", "Together these used 33 vCPU-minutes."]}}